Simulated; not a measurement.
{"formula": "La3ScO6", "space_group": "Cmc2_1", "property": "refractive index and optical absorption", "method": {"name": "r²SCAN by independent particles, moved to HSE06's gap, without excitons, local fields, phonons or spin–orbit coupling", "program": "dft", "known_error": "In our tests on 54 crystals with direct gaps over 1.2 eV, it missed the refractive index measured below the gap by 3% on average, while Abbe numbers were about a quarter too high, and absorption near the edge was often only half the measured."}, "notes": ["r²SCAN misplaces the f levels of La, so the transitions from or to them are unreliable.", "The remaining notes are on the crystal's structure and ground state.", "The gap in r²SCAN is typically 20 to 30% too narrow, by our tests."], "structure": {"cell": {"a": 9.439, "b": 11.848, "c": 5.83}, "sites": [["La", "4a", 0, 0.1046, 0], ["La", "8b", 0.1948, 0.393, 0.0387], ["Sc", "4a", 0, 0.3117, 0.5695], ["O", "4a", 0, 0.284, 0.2276], ["O", "4a", 0, 0.4599, 0.7304], ["O", "8b", 0.1539, 0.239, 0.7431], ["O", "8b", 0.1598, 0.0124, 0.2714]], "relaxed_in": "r²SCAN", "starting_structure": "a calculated one from the Alexandria database"}, "values": {"refractive_index_at_long_wavelengths": 1.97, "electronic_permittivity": 3.87, "refractive_index_at_589_nm": 2.0, "refractive_index_at_589_nm_by_polarisation": {"along a": 2.0, "along b": 2.0, "along c": 2.02}, "birefringence_at_long_wavelengths": 0.02, "birefringence_at_589_nm": 0.021, "abbe_number": 39, "onset_of_direct_absorption_at_1_per_μm_eV": 5.74, "onset_above_band_gap_eV": 0.31, "onset_of_direct_absorption_at_10_per_μm_eV": 6.03, "direct_absorption_at_589_nm_per_μm": 0, "efficiency_of_an_ideal_solar_cell_0.5_μm_thick_by_direct_absorption_percent": 0.0}, "ground_state": {"method": "r²SCAN", "program": "dft", "energy_above_hull_meV_per_atom": 62, "magnetic_order": "none"}, "notes_on_the_results": {"notes": ["Every transition is moved up by 1.08 eV, which makes the least direct gap 5.47 eV, as in HSE06. The band gap in HSE06 is 5.42 eV, and without phonons nothing is absorbed between the two.", "The transition across r²SCAN's least direct gap, at Γ, is forbidden or nearly so: its Kane energy 2|p|²/m is under 0.01 eV. The first transition at that point whose mean Kane energy is 1 eV or more lies 1.14 eV higher.", "The polarisations' onsets lie close together: their spread, from where one reaches 1 per μm to where all do, is 0.07 eV.", "Up to 12 eV, the mean ε₂, smoothed, has peaks of 5.6 at 7.4 eV and 5.9 at 10.0 eV.", "The onsets share the error of HSE06's gap. In our tests on crystals other than halides to which it gave 4 to 6 eV, HSE06 missed 14 measured band gaps by 0.4 eV on average, nearly always too narrow, and 28 edges of absorption by as much, either way.", "The remaining notes are on the crystal's structure and ground state.", "Another structure of this formula, one from the Materials Project in space group R-3, lies 18 meV per atom below the crystal."]}, "run_times": {"this_property": ["HSE06 single point with band energies (20 atoms, 16 k-points, bands at 2 k-points): 36 s on 16 vCPUs (AMD EPYC).", "r²SCAN single point with independent-particle optics, 2 runs (20 atoms, 54 k-points): 40 s (1 k-point for the optics, 119 empty bands) and 13 min (149 empty bands) on 4 vCPUs (AMD EPYC).", "Together these used 66 vCPU-minutes."]}}